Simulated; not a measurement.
{"formula": "Ti5Rh4Ir", "space_group": "P4/mmm", "property": "optical response and colour of a metal", "method": {"name": "r²SCAN", "program": "dft", "known_error": "In our tests on 21 metals, its reflectance near 633 nm missed the measured one by 4 percentage points in the median, but by 19 to 28 in copper, TiN and AuAl₂, and in an earlier test by 38 in VN."}, "notes": ["The spectrum is that of independent particles, without local fields or spin–orbit coupling. The free electrons' damping isn't calculated, but taken as 0.1 eV. The transitions between bands are smeared by 0.1 eV, and their lifetimes, which would smooth peaks and dips, are left out.", "A reflectance is a flat surface's at normal incidence, and the colour is that of its mirror reflection in daylight. They and ε are means over polarisations. The film is free-standing and has that mean ε, and the sunlight is AM1.5G. The sphere is far smaller than the wavelength, and a value for a range is a mean over photon energy. The dip is the lowest clear local minimum from 390 to 750 nm, and its place is only rough.", "These are the figures of the magnetic order that is given, and can change much with that order. The plasma energy and colour can be far off if the moments are false.", "The lowest plasmon is taken as the first energy at which ε₁ rises through zero with an ε₂ under 2, or under 5 if that zero is sharp. The strongest peak of energy loss can lie far higher. Over 8 eV ε₁ often grazes zero, so the plasmon can be many eV wide, and another zero could have counted. Its energy hasn't been tested against measurement."], "caution": "The crystal's structure or ground state is in some doubt; see the notes after the results.", "structure": {"cell": {"a": 2.941, "c": 17.082}, "sites": [["Ti", "1a", 0, 0, 0], ["Ti", "2g", 0, 0, 0.1995], ["Ti", "2g", 0, 0, 0.3995], ["Rh", "2h", 0.5, 0.5, 0.095], ["Rh", "2h", 0.5, 0.5, 0.3028], ["Ir", "1d", 0.5, 0.5, 0.5]], "relaxed_in": "r²SCAN", "starting_structure": "a calculated one from the Alexandria database"}, "values": {"unscreened_plasma_energy_of_free_electrons_eV": 4.68, "least_unscreened_plasma_energy_over_polarisations_eV": 4.39, "polarisation_of_plasmon_and_onset": "along c", "lowest_plasmon_eV": 11.99, "interband_onset_eV": null, "reflectance_percent": {"450 nm": 51, "550 nm": 49, "633 nm": 54, "650 nm": 54}, "permittivity_at_633_nm": {"ε1": 2.5, "ε2": 23}, "dip_in_reflectance": {"wavelength_nm": 520, "reflectance_percent": 49}, "interband_ε2": {"0.5 eV": 52, "0.75 eV": 34, "1 eV": 26, "1.25 eV": 29, "1.5 eV": 29, "2 eV": 22, "3 eV": 22, "5 eV": 13}, "colour_CIELAB": {"L*": 76, "a*": 3, "b*": -1, "C*": 3}, "sunlight_absorbed_by_an_opaque_piece_percent": 42, "daylight_through_a_10_nm_film_percent": 21, "width_of_hyperbolic_range_eV": 0.0, "absorption_of_a_small_sphere_in_water_um2_per_um3": {"400 to 700 nm": 10, "700 to 1350 nm": 5.0}, "mean_interband_ε2_from_800_to_2500_nm": 32}, "ground_state": {"method": "r²SCAN", "program": "dft", "energy_above_hull_meV_per_atom": 24, "magnetic_order": "ferromagnetic", "kind_of_order_is_decided_in_this_method": false}, "notes_on_the_results": {"notes": ["The free electrons' plasma energy is 4.68 eV (4.4 across c and 5.2 along c). The plasmon is given for light polarised along c, where the crystal conducts best. That polarisation's ε₁ first rises through zero at 1.62 eV, but with an ε₂ of 15 that is too damped to count as a plasmon. The lowest zero that is sharp, or has little loss, is the plasmon at 11.99 eV.", "Up to 8 eV, the mean ε₂ of the transitions between bands has a local peak of 24 at 3.3 eV. For light polarised along c, the ε₂ of the transitions between bands is already over 1 at 0.3 eV, the lowest energy that is looked at, so no onset is given. A clear window, in which it stays under 1 just above the plasmon, is looked for only where the plasmon lies under 5 eV.", "At 633 nm, depending on the polarisation, it reflects 57% across c and 48% along c, a contrast of 9 points.", "The absorption of a small sphere of it in water has no strong, clear peak between 0.5 and 5 eV, but rises to 38 μm² per μm³ by 5 eV. The sphere's plasmon needs ε₁ near −3.5 and a small ε₂.", "From 3.14 eV to 3.91 eV, ε₁ is negative for one polarisation and positive for another, and that is the widest of several such stretches. But to count as hyperbolic it has to be larger in size than ε₂ in both, and no such range is 0.05 eV wide. Within that stretch it comes nearest at 3.54 eV, where ε is −3.1 + 20i across c and 4.5 + 28i along c.", "The remaining notes are on the crystal's structure and ground state.", "The magnetic order is undecided, since the lowest states are too close to rank with confidence. DFT often gives a metal weak moments that the real one lacks, so this one's may not be real."]}, "run_times": {"this_property": ["r²SCAN single point with independent-particle optics (10 atoms, 576 k-points, 288-point k-mesh for the optics, 172 bands, k·p interpolation between the k-points, spin-polarised): 9.7 min on 4 vCPUs (AMD EPYC)."]}}